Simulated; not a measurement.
{"formula": "KAg2ReBr8", "space_group": "P-1", "property": "band gap", "method": {"name": "HSE06, without phonons or spin–orbit coupling", "program": "dft", "known_error": "In our one test on a magnet of a 4d or 5d metal HSE06's gap was about 2 eV wider than the measured one, and in 44 magnetic insulators of 3d metals it missed by 0.7 eV on average."}, "notes": ["Whether the gap is direct is judged in the zone of the magnetic cell, which is twice as large as the crystal's primitive cell and folds its bands.", "Spin–orbit coupling, which is left out, may change this gap.", "The remaining notes are on the crystal's structure and ground state.", "The magnetic orders were compared without spin–orbit coupling, which is strong on Re, and can change which is lowest.", "r²SCAN+rVV10 can choose the wrong magnetic order, or give one to a crystal that really has none."], "caution": "The crystal's structure or ground state is in some doubt; see the notes after the results.", "values": {"band_gap_eV": 0.53, "gap_type": "indirect, but nearly direct", "least_direct_gap_eV": 0.54, "band_gap_with_spin_orbit_eV": null}, "structure": {"cell": {"a": 6.735, "b": 6.456, "c": 8.197, "alpha": 75.45, "beta": 85.51, "gamma": 83.62}, "sites": [["K", "1a", 0, 0, 0], ["Ag", "2i", 0.4795, 0.5014, 0.7627], ["Re", "1g", 0, 0.5, 0.5], ["Br", "2i", 0.0334, 0.5546, 0.7886], ["Br", "2i", 0.1657, 0.8343, 0.3729], ["Br", "2i", 0.3357, 0.2792, 0.5262], ["Br", "2i", 0.5018, 0.7887, 0.9443]], "relaxed_in": "r²SCAN+rVV10", "starting_structure": "a calculated one from the Alexandria database"}, "ground_state": {"method": "r²SCAN+rVV10", "program": "dft", "energy_above_hull_meV_per_atom": 45, "band_gap_eV": 0.1, "band_gap_with_spin_orbit_eV": 0.08, "magnetic_order": "antiferromagnetic"}, "notes_on_the_results": {"notes": ["HSE06 with spin–orbit coupling isn't set up here for magnets. The change that the coupling makes in r²SCAN+rVV10 would leave a gap of 0.51 eV, but what it does to this partly filled shell there needn't hold in HSE06.", "The remaining notes are on the crystal's structure and ground state.", "The crystal's relaxation moved far from the starting structure.", "Against the structure on which the magnetic orders were first compared, the lowest one's relaxation strains the crystal by up to 1.2% and shifts atoms by up to 0.11 Å."]}, "run_times": {"this_property": ["HSE06 single point with band energies, 3 runs (24 atoms, 12 k-points, bands at 7 k-points, spin-polarised): 80 to 85 s each on 32 vCPUs (Intel Xeon), summing to 4.1 min.", "PBEsol+U single point, 6 runs (24 atoms, 6 k-points, spin-polarised): 18 to 25 s each on 4 vCPUs (Intel Xeon), summing to 2.0 min.", "PBEsol+U search for the lowest filling of the orbitals (24 atoms, 6 k-points, spin-polarised, light settings): 23 s on 4 vCPUs (Intel Xeon).", "Together these used 2.3 vCPU-hours."]}}